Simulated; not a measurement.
{"formula": "RaCuSF", "space_group": "P4/nmm", "property": "refractive index and optical absorption", "method": {"name": "r²SCAN by independent particles, moved to HSE06's gap, without excitons, local fields, phonons or spin–orbit coupling", "program": "dft", "known_error": "In our tests on 54 crystals with direct gaps over 1.2 eV, it missed the refractive index measured below the gap by 3% on average, while Abbe numbers were about a quarter too high, and absorption near the edge was often only half the measured."}, "notes": ["The onsets share the error of HSE06's gap. In our tests on 80 compounds of Cu or Ag, HSE06 missed the measured gap by 0.35 eV on average, and was usually too narrow.", "The remaining notes are on the crystal's structure and ground state.", "Nearly all the compounds of Ra from which the hull is built are copies of like elements' compounds, so a missing competing phase is likelier than usual.", "r²SCAN puts Cu's and Ag's filled d levels too high, so such a compound's gap is typically 0.6 to 1.1 eV too narrow, and can close."], "structure": {"origin_choice": 2, "cell": {"a": 4.173, "c": 9.299}, "sites": [["Ra", "2c", 0.25, 0.25, 0.3169], ["Cu", "2a", 0.75, 0.25, 0], ["S", "2c", 0.25, 0.25, 0.8646], ["F", "2b", 0.75, 0.25, 0.5]], "relaxed_in": "r²SCAN", "starting_structure": "a guess, made by putting other elements into another crystal's structure, with its cell estimated from like compounds, by learned potentials and a fit to DFT's volumes"}, "values": {"refractive_index_at_long_wavelengths": 2.22, "electronic_permittivity": 4.91, "refractive_index_at_589_nm": 2.33, "refractive_index_at_589_nm_by_polarisation": {"across c": 2.4, "along c": 2.21}, "birefringence_at_long_wavelengths": 0.135, "birefringence_at_589_nm": 0.191, "abbe_number": null, "onset_of_direct_absorption_at_1_per_μm_eV": 2.76, "onset_above_band_gap_eV": 0.11, "onset_of_direct_absorption_at_10_per_μm_eV": 3.5, "direct_absorption_at_589_nm_per_μm": 0, "efficiency_of_an_ideal_solar_cell_0.5_μm_thick_by_direct_absorption_percent": 7.3}, "ground_state": {"method": "r²SCAN", "program": "dft", "energy_above_hull_meV_per_atom": 17, "magnetic_order": "none"}, "notes_on_the_results": {"notes": ["Every transition is moved up by 0.84 eV, which makes the least direct gap 2.65 eV, as in HSE06. That is also its band gap.", "The transition across r²SCAN's least direct gap, at Γ, is forbidden or nearly so: its Kane energy 2|p|²/m is under 0.01 eV. The first transition at that point whose mean Kane energy is 1 eV or more lies 0.05 eV higher.", "Some polarisation reaches 1 per μm at 2.73 eV, and at 3.08 eV all of them do, a spread of 0.35 eV. By axis, it is first reached at 2.73 eV across c and 3.08 eV along c.", "Up to 10 eV, the mean ε₂, smoothed by 0.1 eV, has peaks of 4.4 at 4.5 eV, 4.5 at 6.0 eV, 8.2 at 7.9 eV and 5.0 at 9.6 eV.", "The mean index rises by 0.1170 from 656 to 486 nm, for an Abbe number of 11.4, which doesn't count, since the crystal absorbs at or near those wavelengths.", "Sunlight (AM1.5G) offers 4.5 mA/cm² above the band gap of 2.65 eV, of which a film 500 nm thick on a mirror, with no reflection at its front, absorbs 3.4. With only the radiative loss of a perfect absorber with that gap, a film's efficiency would be 7.3%."]}, "run_times": {"this_property": ["HSE06 single point (8 atoms, 64 k-points): 10 s on 16 vCPUs (AMD EPYC).", "r²SCAN single point with independent-particle optics, 2 runs (8 atoms, 100 k-points): 15 s (1 k-point for the optics, 24 empty bands) and 2.1 min (42 empty bands, k·p interpolation between the k-points) on 4 vCPUs (Intel Xeon).", "Together these used 12 vCPU-minutes."]}}